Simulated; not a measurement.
{"formula": "LaScNpO6", "space_group": "P-31c", "property": "relaxed structure and formation energy", "method": {"name": "r²SCAN+U (U = 1 eV on Np)", "program": "dft", "known_error": "On 18 oxides and halides of Np and Pu in our tests, each left out of the fit of its elements' energies, it missed measured formation enthalpies by 0.04 eV per atom on average, but, partly against estimated enthalpies, it put some halides 0.05 to 0.27 too low."}, "notes": ["A learned potential took the relaxation's first steps, and DFT finished it. No distortion of lower symmetry was looked for, except any that an order of spins or orbitals brings, so the crystal may be unstable against one.", "The values with spin–orbit coupling rest on a further run, with no atom moved and the spins started along c. All the others leave it out.", "The hull is built from a list of measured and predicted phases of these elements, in the same method. Most of those were relaxed by a learned potential and then loosely by DFT, which in a few left the potential's cell as it was.", "The energies of the metals with a U, and of O₂, F₂ and Cl₂, each have a shift that is fitted to measured formation enthalpies.", "The formation energy is relative to double hcp La, hcp Sc (ferromagnetic in r²SCAN, unlike the real metal; the moments lower that metal by about 40 meV per Sc atom), Np's fitted energy and O₂'s fitted energy.", "Our list of phases has no other structure of this formula, so none was compared.", "The moments on neptunium are the spins alone, without the orbital moment, which opposes the spin and is usually as large or larger. The real moments on neptunium, and their order, may be quite different, or they may vanish.", "Neptunium has no stable isotope, so this crystal is radioactive.", "The formation energy isn't corrected for spin–orbit coupling.", "In our tests on NpO₂ and PuO₂, the gap in r²SCAN+U was 0.9 to 1.4 eV too narrow (against the measured gaps in McCleskey et al., J. Appl. Phys. 113, 013515, 2013).", "With spin–orbit coupling a gap in r²SCAN+U is usually too narrow, so it needn't be nearer the real one than the gap without.", "r²SCAN+U can choose the wrong magnetic order, or give one to a crystal that really has none."], "caution": "Some of these results are doubtful; see the notes after them.", "values": {"formation_energy_eV_per_atom": -3.493, "energy_above_hull_meV_per_atom": 17, "band_gap_eV": 2.74, "gap_is_direct": false, "least_direct_gap_eV": 2.81, "density_g_per_cm3": 6.36, "volume_Å3_per_atom": 15.0, "magnetic_order": "ferromagnetic", "kind_of_order_is_decided_in_this_method": false, "net_moment_μB_per_formula_unit": 1.0, "band_gap_with_spin_orbit_eV": 2.5, "dimensions_of_bonding": 3, "is_polar": false, "nearest_neighbours_Å": {"Np–O": 2.06, "Sc–O": 2.11, "La–O": 2.46}, "neighbours": {"La": "6 O at 2.46 Å [LaO₆ octahedron]", "Sc": "6 O at 2.11 Å [ScO₆ octahedron, angles 79 to 95°]", "Np": "6 O at 2.06 Å [NpO₆ octahedron, angles 81 to 94°]", "O": "1 Np at 2.06 Å, 1 Sc at 2.11 Å and 1 La at 2.46 Å"}, "shortest_distances_of_other_pairs_Å": {"Sc–Np": 3.2}, "lowest_mixture_of_other_formulas": [{"formula": "La2NpO6", "space_group": "Cc", "share_of_atoms": 0.5, "formation_energy_eV_per_atom": -3.526, "structure_is_by_analogy": true}, {"formula": "Sc2NpO6", "space_group": "P4_2/mnm", "share_of_atoms": 0.5, "formation_energy_eV_per_atom": -3.494, "structure_is_from": "Alexandria"}], "energy_above_that_mixture_meV_per_atom": 17}, "structure": {"cell": {"a": 5.547, "c": 10.132}, "sites": [["La", "2b", 0, 0, 0], ["Sc", "2c", "1/3", "2/3", 0.25], ["Np", "2d", "2/3", "1/3", 0.25], ["O", "12i", 0.0066, 0.3645, 0.6416]], "relaxed_in": "r²SCAN+U (U = 1 eV on Np)", "before_relaxation": {"source": "a calculated one from the Alexandria database", "space_group": "P-31c", "cell": {"a": 5.575, "c": 10.189}, "sites": [["La", "2b", 0, 0, 0], ["Sc", "2c", "1/3", "2/3", 0.25], ["Np", "2d", "2/3", "1/3", 0.25], ["O", "12i", 0.0074, 0.3634, 0.6415]]}}, "notes_on_the_results": {"notes": ["The lowest orders that were compared lie within 1 meV per magnetic atom of each other, so in this method the crystal would order only below about 10 K, if at all, unless other pairs of spins couple more strongly.", "Through its 6 O, La shares corners with 6 Sc and 6 Np. Through its 6 O, Sc shares edges with 3 Np, and corners with 6 La. Through its 6 O, Np shares edges with 3 Sc, and corners with 6 La.", "The magnetic order is undecided, since the lowest states are too close to rank with confidence.", "The gap depends on the order: in r²SCAN+U and on the same k-points, another state, with opposed spins and no net moment, has a gap that is 0.10 eV wider.", "Occupations of the f shells' natural orbitals, out of 1 for each spin, with U = 1 eV on Np: Np, majority 0.99, 0.38, 0.36 × 2, 0.13 × 3 and minority 0.28, 0.25 × 2, 0.12 × 3, 0.01. These 5f orbitals are found without spin–orbit coupling, which would mix them, so the real states are combinations of them.", "The electrons with a U may settle in several states, and this is the lowest that a search found in this cell.", "The band gap is indirect, from Γ to a point near k = (0.26, 0, 0). Both edges of the gap belong to the majority spin. The least direct gap within one spin lies at Γ. Here k is in the reciprocal axes of the conventional cell."]}, "run_times": {"relaxation_and_ground_state": ["The learned potential PET-OMat, first guess at the structure, which DFT may not use (18 atoms): 9 s on 4 vCPUs (AMD EPYC).", "r²SCAN+U single point, 6 runs (18 atoms): from 14 s (32 k-points, light settings) to 52 s (48 k-points, spin-polarised) on 4 vCPUs (Intel Xeon), summing to 3.4 min.", "r²SCAN+U single point, 7 runs (spin-polarised): from 12 s (36 atoms, 16 k-points, light settings) to 30 s (18 atoms, 196 k-points) on 16 vCPUs, summing to 2.4 min.", "r²SCAN+U search for the lowest filling of the orbitals, 2 runs (18 atoms, 12 k-points, spin-polarised, light settings): 22 s to 3.5 min each on 4 vCPUs (Intel Xeon).", "r²SCAN+U relaxation (18 atoms, 48 k-points, spin-polarised, 5 steps): 64 s on 16 vCPUs (Intel Xeon).", "r²SCAN+U single point with band energies, 2 runs (18 atoms, 196 k-points, spin-polarised): 28 s (bands at 15 k-points) and 35 s (bands at 37 k-points) on 16 vCPUs (Intel Xeon).", "r²SCAN+U single point with band energies (18 atoms, 32 k-points, bands at 14 k-points, spin-polarised): 56 s on 4 vCPUs (Intel Xeon).", "r²SCAN+U+SOC single point with band energies, 2 runs (18 atoms, 32 k-points): 52 s (bands at 14 k-points) and 6.2 min (with a search for the band edges over many further k-points) on 16 vCPUs.", "Together these used 3.6 vCPU-hours."]}}